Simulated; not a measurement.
{"formula": "GaPSeS3", "space_group": "P1", "property": "elastic stiffness", "method": {"name": "r²SCAN, from the stresses under strains of about 1% with the atoms relaxed, at 0 K", "program": "dft", "known_error": "In our tests of r²SCAN on semiconductors and insulators without moments, the bulk modulus was typically 6% from the measured one (167 crystals), and the shear modulus 4%, mostly too high (57)."}, "notes": ["The constants are the independent ones, in Voigt's notation, with x along a and y in the plane of a and b.", "The first three moduli are a polycrystal's, as Hill's means of Reuss's and Voigt's bounds, and they give the sound speeds and the Debye temperature. The hydrostatic bulk modulus is a single crystal's, in the limit of zero pressure. The minimum conductivity is Cahill's estimate of what vibrations alone would carry in the same solid fully disordered, at high temperature, and isn't the crystal's.", "An elastically stable crystal can still have unstable vibrations.", "The remaining notes are on the crystal's structure and ground state.", "The gap in r²SCAN is typically 20 to 30% too narrow, by our tests."], "caution": "Some of these results are doubtful; see the notes after them.", "values": {"bulk_modulus_GPa": 25.3, "shear_modulus_GPa": 17.6, "young_modulus_GPa": 42.9, "poisson_ratio": 0.22, "elastically_stable": true, "elastic_constants_GPa": {"C11": 49.5, "C12": 1.5, "C13": 25.1, "C22": 43.6, "C23": 24.0, "C33": 46.5, "C44": 28.3, "C55": 29.6, "C66": 15.4, "C14": 1.0, "C15": -0.8, "C16": 1.3, "C24": -3.2, "C25": 1.4, "C26": -2.5, "C34": -1.8, "C35": 1.7, "C36": 1.0, "C45": 0.3, "C46": 1.4, "C56": 0.8}, "density_g_per_cm3": 3.2, "hydrostatic_bulk_modulus_GPa": 23.8, "bulk_modulus_bounds_GPa": [23.8, 26.8], "shear_modulus_bounds_GPa": [14.7, 20.6], "universal_anisotropy_index": 2.1, "bulk_over_shear_modulus": 1.43, "young_moduli_along_x_y_z_GPa": [31.6, 27.0, 21.1], "linear_compressibilities_along_x_y_z_per_TPa": [20.0, 23.2, -1.22], "longitudinal_sound_speed_km_per_s": 3.91, "transverse_sound_speed_km_per_s": 2.35, "mean_sound_speed_km_per_s": 2.6, "debye_temperature_K": 269, "minimum_lattice_thermal_conductivity_W_per_m_K": 0.58}, "structure": {"cell": {"a": 5.611, "b": 5.718, "c": 5.937, "alpha": 117.49, "beta": 118.06, "gamma": 90.1}, "sites": [["Ga", "1a", 0, 0, 0], ["P", "1a", 0.2567, 0.7616, 0.5057], ["Se", "1a", 0.8854, 0.4092, 0.2509], ["S", "1a", 0.1543, 0.0935, 0.7446], ["S", "1a", 0.3552, 0.8577, 0.2605], ["S", "1a", 0.5937, 0.6569, 0.7444]], "relaxed_in": "r²SCAN", "starting_structure": "a calculated one from the Open Quantum Materials Database"}, "ground_state": {"method": "r²SCAN", "program": "dft", "energy_above_hull_meV_per_atom": 3, "magnetic_order": "none"}, "notes_on_the_results": {"notes": ["The crystal is so anisotropic that its polycrystal's shear modulus, and what follows from that, is only a rough guide."]}, "run_times": {"this_property": ["r²SCAN relaxation in a fixed cell for the elastic constants, 13 runs (6 atoms, 5×5×5 k-mesh): from 10 s (1 step) to 24 s (6 steps) on 16 vCPUs (AMD EPYC), summing to 3.5 min."]}}